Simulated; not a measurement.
{"property": "migration barrier of a dopant or an impurity", "host": "SnO", "host_structure": "tetragonal", "guest": "Ge", "defect": "interstitial Ge", "charge": 2, "unpaired_electrons": 0, "choice_of_charge": "A rough first look in r²SCAN tried the charges +4, +2 and 0. This one was taken as the lowest of those over part of the gap. It needn't be the stable one at a given Fermi level.", "definition": "The highest point of the lowest path that was found on which the guest can travel without end in at least one direction, counted from the defect's lowest form (a form is a relaxed local minimum), at a fixed charge and spin. As for diffusion in equilibrium, the path needn't pass through that form, though a guest that starts there has to get out of it first. The guest may take a host atom's site while that atom stays beside it (within 3.3 Å for the lowest form, unless the path has a lower one, and about 4.7 Å on the way, or 0.3 Å more in the larger cell). It leaves out the energy to form the defect, and any trapping at others.", "method": "Plane-wave PAW DFT in our DFT code, on the host's r²SCAN lattice, with the supercell fixed and all atoms free. Forms were relaxed from many starts and joined by climbing-image elastic bands, in r²SCAN at 420 eV, in 64 sites with one mean-value k-point. The search then went on from its low forms and hops in 216 sites with one mean-value k-point. In all it took 165 relaxations and 136 bands in r²SCAN. r²SCAN's barrier is from single points on the deciding structures, at 520 eV with 2×2×2 k-points. HSE06's adds to each of those the change from r²SCAN to HSE06 in the 64-site cell, where both relaxed the forms and the bands. HSE06 had no search of its own. The barrier has no spin polarisation. Single points at 420 eV, with the searches' k-points, then tested the lowest form and the highest saddle against r²SCAN's triplet and, if that lay under 2.5 eV above, against a start with opposite spins. Warnings about magnetism can come from those. A charged cell has a uniform background, and no correction, which would nearly cancel in a barrier. There is no zero-point, thermal, spin–orbit or added dispersion term.", "known_errors": "Against measured barriers of interstitials, r²SCAN missed 13 in covalent semiconductors, mostly silicon, by 0.11 eV on average (at worst 0.75 too low); 5 of H, Li and He in TiO₂, SnO₂ and In₂O₃ by 0.42 eV on average (at worst 1.15 too low); and 10 loosely measured ones, most in nitrides, by 0.43 eV on average (at worst 1.15 too low). HSE06 did about as well. None was of a halogen or in HfO₂, ZrO₂ or Al₂O₃, and a measured barrier can include trapping or be along a harder direction. The search can miss a lower form or path. A second one, with other random starts and twice the effort, moved 3 of 97 barriers by over 0.1 eV. VASP, on the same structures, came within 0.02 eV of 18 r²SCAN barriers of closed-shell defects in hosts with a gap, on average, and 0.11 at worst.", "migration_barrier_eV": {"r2SCAN": 0.65, "HSE06": 0.79}, "r2SCAN_barrier_is_for_travel": "within the (0 0 1) plane", "directions": {"about": "These are r²SCAN's as relaxed, and those by extent count from form A. Directions and planes are in the conventional cell, and stand for their equivalents, which together may span more dimensions than one path does. All but the lowest had a lighter search, and so are upper bounds.", "r2SCAN_barriers_by_extent_of_travel_eV": {"within the (0 0 1) plane": 0.64, "in all three dimensions": 1.37}}, "path": {"about": "Structures and energies here are r²SCAN's as relaxed, before the final single points, and energies count from form A. A letter stands for all of a form's copies by symmetry, and a hop may be taken either way. Up to five of the lowest forms are listed, with those on the path. Other atoms than those named may lie well off their sites.", "forms": {"A": {"r2SCAN_energy_eV": 0.0, "is": "Ge between the sites. Nearest to the guest are 1 Sn at 2.56 Å, 4 Sn at 2.83 to 2.85 Å and 4 O at 3.04 Å."}, "B": {"r2SCAN_energy_eV": 0.02, "is": "Ge 1.0 Å from a site of Sn, with a displaced Sn atom 2.6 Å from it. Nearest to the guest are 4 O at 1.90 Å."}, "C": {"r2SCAN_energy_eV": 0.44, "is": "Ge between the sites. Nearest to the guest are 1 O at 1.93 Å."}, "D": {"r2SCAN_energy_eV": 0.44, "is": "Ge between the sites. Nearest to the guest are 4 Sn at 2.60 to 2.73 Å and 1 O at 2.84 Å."}, "E": {"r2SCAN_energy_eV": 0.46, "is": "Ge between the sites. Nearest to the guest are 2 O at 1.89 to 1.90 Å."}}, "hops": [{"hop": 1, "between": ["A", "D"], "largest_moves": "Ge by 1.9 Å", "r2SCAN_energies_along_it_eV": [0.0, 0.1, 0.64, 0.6, 0.49, 0.44], "is_the_highest": true}], "a_sequence_of_hops_that_repeats": [1, 1], "at_the_highest_saddle": "Nearest to the guest are 3 Sn at 2.58 to 2.71 Å, 1 O at 2.74 Å and 1 Sn at 3.01 Å."}, "r2SCAN_as_relaxed_by_sites_in_the_supercell_eV": {"64": 0.63, "216": 0.65, "64, for the larger cell's form and saddle": 0.69}, "structures": {"about": "The cells are the host's r²SCAN ones. The atoms are those within 4.5 Å of the guest, in Å from it, as r²SCAN relaxed them. The saddle needn't lie beside the lowest form.", "space_group": "P4/nmm (129)", "conventional_cell_ang": [[3.808, 0.0, 0.0], [0.0, 3.808, 0.0], [0.0, 0.0, 4.94]], "supercell_ang": [[-11.423, 11.423, 0.0], [-11.423, -11.423, 0.0], [11.423, 0.0, 14.819]], "lowest_form": ["Ge 0.00 0.00 0.00", "Sn 0.00 0.00 2.56", "Sn 1.83 1.83 -1.14", "Sn -1.84 1.84 -1.14", "Sn 1.84 -1.84 -1.14", "Sn -1.85 -1.85 -1.14", "O -0.01 1.91 -2.36", "O 1.91 0.00 -2.36", "O 0.00 -1.92 -2.36", "O -1.92 -0.01 -2.36", "Sn -0.01 -0.01 -3.53", "O 0.00 -1.92 3.33", "O -1.92 0.00 3.33", "O 1.92 0.00 3.33", "O 0.00 1.92 3.34", "Sn 0.00 3.78 1.99", "Sn 3.78 0.00 1.99", "Sn -3.78 0.00 1.99", "Sn 0.00 -3.78 1.99"], "highest_saddle": ["Ge 0.00 0.00 0.00", "Sn 0.00 -1.09 2.34", "Sn -2.06 0.95 -1.49", "Sn 2.06 0.96 -1.49", "O 0.00 1.02 -2.55", "Sn 0.00 2.38 1.83", "O 1.96 -0.91 -2.54", "O -1.96 -0.91 -2.54", "O 0.00 0.78 3.34", "Sn 1.82 -2.75 -1.23", "Sn -1.82 -2.75 -1.23", "O 0.00 -2.76 -2.47", "Sn 0.00 -0.92 -3.67", "O 1.97 -1.09 3.07", "O -1.97 -1.09 3.07", "O 1.92 2.54 2.76", "O -1.93 2.54 2.76", "O -2.03 2.80 -2.53", "O 2.03 2.80 -2.53", "O 0.00 -2.99 3.09", "Sn 3.84 -1.12 1.71", "Sn -3.84 -1.12 1.71"]}, "warnings_in_any_run_including_those_set_aside": {"cutoff_below_recommended": "The cutoff of 420 eV is below the recommended 500 eV.", "neb_end_point": "The last end point is at least 0.003 eV higher than another geometry on the same side of the energy maximum, so the barrier from this end point is underestimated.", "barrier_in_doubt": "The path is highest at an end point, so it has no barrier, to the accuracy of force_tolerance.", "lost_moment": "An atom or the cell lost its initial magnetic moment.", "gap_may_close": "At the first end point and image 1: The band gap may be spurious or overestimated because this calculation uses exact exchange with too few k-points."}, "run_times": ["a first look at one charge, with several r²SCAN relaxations side by side, in our DFT code (65 atoms): 163 s on 16 vCPUs (AMD EPYC).", "a stretch of the search, which is many r²SCAN relaxations and elastic bands, in our DFT code, 7 runs (65 to 217 atoms): 542 to 6,998 s each on 16 vCPUs (AMD EPYC).", "r²SCAN single point, in our DFT code, 2 runs (65 atoms): 15 to 23 s each on 16 vCPUs (AMD EPYC).", "r²SCAN single point, at the higher cutoff and on the finer mesh, in our DFT code, 4 runs (217 atoms): 321 to 362 s each on 16 vCPUs (AMD EPYC).", "relaxations in r²SCAN and then in HSE06, in our DFT code, 2 runs (65 atoms): 79 to 106 s each on 16 vCPUs (AMD EPYC).", "elastic bands in r²SCAN and then in HSE06, with their ends' relaxations, in our DFT code, 2 runs (65 atoms): 429 to 477 s each on 16 vCPUs (AMD EPYC).", "HSE06 single point, in our DFT code (65 atoms): 51 s on 16 vCPUs (AMD EPYC).", "r²SCAN single points that test a closed shell against spin-polarised states, in our DFT code (217 atoms): 750 s on 16 vCPUs (AMD EPYC).", "r²SCAN and HSE06 single points that test a closed shell against spin-polarised states, in our DFT code, 2 runs (65 atoms): 315 to 424 s each on 16 vCPUs (AMD EPYC)."]}